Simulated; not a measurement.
{"formula": "HfMn4Al8", "space_group": "I4/mmm", "property": "optical response and colour of a metal", "method": {"name": "r²SCAN", "program": "dft", "known_error": "In our tests on 21 metals, its reflectance near 633 nm missed the measured one by 4 percentage points in the median, but by 19 to 28 in copper, TiN and AuAl₂, and in an earlier test by 38 in VN."}, "notes": ["The spectrum is that of independent particles, without local fields or spin–orbit coupling. The free electrons' damping isn't calculated, but taken as 0.1 eV. The transitions between bands are smeared by 0.1 eV, and their lifetimes, which would smooth peaks and dips, are left out.", "A reflectance is a flat surface's at normal incidence, and the colour is that of its mirror reflection in daylight. They and ε are means over polarisations. The film is free-standing and has that mean ε, and the sunlight is AM1.5G. The sphere is far smaller than the wavelength, and a value for a range is a mean over photon energy.", "These are the figures of the magnetic order that is given, and can change much with that order. The plasma energy and colour can be far off if the moments are false.", "The lowest plasmon is taken as the first energy at which ε₁ rises through zero with an ε₂ under 2, or under 5 if that zero is sharp. The strongest peak of energy loss can lie far higher. Over 8 eV ε₁ often grazes zero, so the plasmon can be many eV wide, and another zero could have counted. Its energy hasn't been tested against measurement.", "The remaining notes are on the crystal's structure and ground state.", "r²SCAN can give a metal moments that are too large, or that the real one lacks, and can choose the wrong order."], "caution": "The crystal's structure or ground state is in some doubt; see the notes after the results.", "values": {"unscreened_plasma_energy_of_free_electrons_eV": 3.48, "least_unscreened_plasma_energy_over_polarisations_eV": 3.08, "polarisation_of_plasmon_and_onset": "across c", "lowest_plasmon_eV": 18.03, "interband_onset_eV": null, "reflectance_percent": {"450 nm": 47, "550 nm": 47, "633 nm": 52, "650 nm": 54}, "permittivity_at_633_nm": {"ε1": -1.1, "ε2": 16}, "interband_ε2": {"0.5 eV": 79, "0.75 eV": 53, "1 eV": 35, "1.25 eV": 28, "1.5 eV": 22, "2 eV": 16, "3 eV": 13, "5 eV": 12}, "plasmonic_quality_−ε1/ε2_at_633_nm": 0.07, "colour_CIELAB": {"L*": 75, "a*": 3, "b*": 2, "C*": 3}, "sunlight_absorbed_by_an_opaque_piece_percent": 43, "daylight_through_a_10_nm_film_percent": 29, "width_of_hyperbolic_range_eV": 0.0, "absorption_of_a_small_sphere_in_water_um2_per_um3": {"400 to 700 nm": 16, "700 to 1350 nm": 5.5}, "mean_interband_ε2_from_800_to_2500_nm": 41}, "structure": {"cell": {"a": 8.643, "c": 5.149}, "sites": [["Hf", "2a", 0, 0, 0], ["Mn", "8f", 0.25, 0.25, 0.25], ["Al", "8i", 0.3375, 0, 0], ["Al", "8j", 0.2802, 0.5, 0]], "relaxed_in": "r²SCAN", "starting_structure": "a calculated one, made by putting other elements into a structure from the Materials Project or the Crystallography Open Database and relaxing it with the learned potential PET-OMat"}, "ground_state": {"method": "r²SCAN", "program": "dft", "energy_above_hull_meV_per_atom": 34, "magnetic_order": "ferromagnetic", "kind_of_order_is_decided_in_this_method": false}, "notes_on_the_results": {"notes": ["The free electrons' plasma energy is 3.48 eV (3.7 across c and 3.1 along c). The plasmon is given for light polarised across c, where the crystal conducts best. That polarisation's ε₁ first rises through zero at 2.24 eV, but with an ε₂ of 14 that is too damped to count as a plasmon. The lowest zero that is sharp, or has little loss, is the plasmon at 18.03 eV.", "For light polarised across c, the ε₂ of the transitions between bands is already over 1 at 0.3 eV, the lowest energy that is looked at, so no onset is given. A clear window, in which it stays under 1 just above the plasmon, is looked for only where the plasmon lies under 5 eV.", "At 633 nm, by axis, ε is −3.6 + 16i across c and 3.9 + 17i along c. Depending on the polarisation, it reflects 55% across c and 48% along c, a contrast of 7 points.", "The absorption of a small sphere of it in water has no strong, clear peak between 0.5 and 5 eV, but rises to 41 μm² per μm³ by 5 eV. The sphere's plasmon needs ε₁ near −3.5 and a small ε₂.", "From 1.05 eV to 2.24 eV, ε₁ is negative for one polarisation and positive for another, and that is the widest of several such stretches. But to count as hyperbolic it has to be larger in size than ε₂ in both, and no such range is 0.05 eV wide. Within that stretch it comes nearest at 1.96 eV, where ε is −3.5 + 16i across c and 3.9 + 17i along c.", "The remaining notes are on the crystal's structure and ground state.", "The magnetic order is undecided, since the lowest states are too close to rank with confidence."]}, "run_times": {"this_property": ["r²SCAN single point with independent-particle optics (13 atoms, 500 k-points, 84 empty bands, k·p interpolation between the k-points, spin-polarised): 14 min on 16 vCPUs (AMD EPYC)."]}}